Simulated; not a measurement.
{"formula": "Hg2ZnTe3", "space_group": "Cc", "property": "point defect", "of": {"defect": "F on Te's site", "site": ["Te", "4a", 0.1163, 0.4261, 0.3588]}, "method": {"name": "r²SCAN+rVV10 supercell at one k-point, searched from several starting structures in PBEsol, corrected for its size, and set against HSE06's band edges", "program": "VASP 6.6.1, with our DFT code for the band edges and the permittivity, and pydefect 0.10.1 for the correction", "known_error": "Twenty donors' levels were 0.15 eV from measured ones on average, but the seven deeper than 0.1 eV were 0.4 off and the worst 1.4; formation energies were 0.5 eV off for Schottky and Frenkel pairs, nearly all in halides, and a like calculation of neutral oxygen vacancies was 0.8 eV off."}, "notes": ["F₂ is taken as no richer than at 1000 K and 1 bar, and all else is at 0 K.", "The remaining notes are on the crystal's structure and ground state.", "With spin–orbit coupling a gap in r²SCAN+rVV10 is usually too narrow, so it needn't be nearer the real one than the gap without."], "caution": "Some of these results are doubtful; see the notes after them.", "values": {"host_band_gap_eV": 0.66, "stable_charges": [1, -1], "further_charges_may_be_stable": true, "transition_levels": [{"charges": "+1/-1", "above_valence_band_eV": 0.57, "below_conduction_band_eV": 0.09}], "formation_energy_with_fermi_level_at_valence_band_top_eV": {"+1": 1.01, "-1": 2.14}, "formation_energy_with_fermi_level_in_mid_gap_eV": 1.34, "growth_for_these_energies": {"favours_the_defect": "most", "chemical_potentials_from_elements_at_0_K_eV": {"F": -3.56, "Te": -0.32}, "in_equilibrium_with": ["elemental Hg", "solid HgTe from the Materials Project", "solid ZnTe from the Materials Project", "solid ZnF₂ from the Materials Project"]}}, "structure": {"cell": {"a": 7.79, "b": 13.539, "c": 7.785, "beta": 109.25}, "sites": [["Hg", "4a", 0, 0.0847, 0], ["Hg", "4a", 0.0037, 0.2551, 0.4996], ["Zn", "4a", 0.0009, 0.42, 0.9984], ["Te", "4a", 0.1163, 0.4261, 0.3588], ["Te", "4a", 0.1212, 0.2603, 0.8824], ["Te", "4a", 0.1428, 0.0846, 0.3833]], "relaxed_in": "r²SCAN+rVV10", "starting_structure": "a calculated one from the Alexandria database"}, "ground_state": {"method": "r²SCAN+rVV10", "program": "our DFT code", "energy_above_hull_meV_per_atom": 5, "magnetic_order": "none"}, "notes_on_the_results": {"notes": ["Charges from +1 to −1 were calculated, in a supercell of 48 atoms whose images lie 11.9 Å apart. There, at one mean-value k-point, away from Γ, VASP relaxed 14 defect structures with PBEsol, and then, with r²SCAN+rVV10, the best at each charge that the defect held. A relaxation stops, often at its first step in the second functional, once it is predicted to gain under 4 meV more in the first or 8 meV in the second, and that gain is counted. One that runs out of steps may have up to 50 meV left. The size correction (after Kumagai and Oba) uses a static permittivity of 16.3 to 16.6 by axis, from our DFT code's perturbation theory with r²SCAN. That functional gives this crystal a direct gap of only 0.23 eV, so the permittivity is a rough one, from a coarse k-mesh that avoids the points of high symmetry. Of three sites it is on the one that is lowest at a charge of +1, by 0.10 and 0.11 eV in PBEsol. Its other charges were started only there, and on another site its levels may differ.", "Aligned by the mean electrostatic potential, HSE06's valence-band top lies 0.21 eV below r²SCAN+rVV10's, and its conduction-band bottom 0.24 eV above r²SCAN+rVV10's, whose gap is 0.21 eV with the supercell's settings. Spin–orbit coupling is left out, and may narrow that gap by up to a few tenths of an eV. Unless it is said below, a deep level stays put while those edges move, so its depth changes by that edge's shift.", "The level (+1/−1) takes more than one electron at once, but there the charge 0 lies 0.09 eV higher by a hydrogen-like estimate, so near that a negative U isn't shown.", "At a charge of +1, it has 2 Zn at 2.00 Å, where Te had 2 Zn at 2.65 Å and 2 Hg at 2.82 Å (of which 2 Hg are now 4.16 Å away), and lies 0.9 Å off the site, and 2 Hg atoms have moved 0.7 Å away from the defect's site. At a charge of −1, it has 2 Zn at 2.01 Å and 1 Hg at 2.90 Å, where Te had 2 Zn at 2.65 Å and 2 Hg at 2.82 Å (of which 1 Hg is now 3.99 Å away), and lies 1.3 Å off the site, and one Hg atom has moved 1.7 Å towards the defect's site.", "These energies put the crystal 5 meV per atom above its competing phases of other formulas, which is within the functional's error, so it is taken as level with them, which narrows the chemical potentials' range or fixes them.", "The level (+1/−1) lies so near the conduction-band bottom that the charge −1 may not be stable. Only the nearest neighbours are listed, so longer bonds may be left out.", "The remaining notes are on the crystal's structure and ground state.", "In r²SCAN+rVV10, a gap as narrow as this crystal's is often half the real one, or less."]}, "run_times": {"this_property": ["Our DFT code, r²SCAN single point, 2 runs (12 atoms): 32 s (3×3×3 k-mesh) and 72 s (108 k-points) on 4 vCPUs (Intel Xeon).", "Our DFT code, r²SCAN single point with band energies, 4 runs (12 atoms): from 21 s (60 k-points, bands at 4 k-points) to 75 s (4×4×4 k-mesh, bands at 94 k-points) on 4 vCPUs, summing to 2.6 min.", "Our DFT code, HSE06 single point (12 atoms, 36 k-points): 1.7 min on 16 vCPUs (AMD EPYC).", "Our DFT code, HSE06 single point with band energies (12 atoms, 36 k-points, bands at 5 k-points): 4.6 min on 16 vCPUs (Intel Xeon).", "Our DFT code, r²SCAN DFPT permittivity and Born charges with their ground state (12 atoms, 3×3×3 k-mesh): 14 min on 4 vCPUs (AMD EPYC 9R45).", "Our DFT code, r²SCAN DFPT Γ-point phonons with their ground state (12 atoms, 3×3×3 k-mesh): 3.7 min on one H100 GPU.", "pydefect, finite-size charge corrections, 13 runs: 2 to 4 s each on 4 vCPUs, summing to 38 s.", "Its runs, timed or not, include those on the perfect crystal, and any on an element, but not those behind its hull of competing phases."]}}